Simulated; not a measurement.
{"formula": "Cu8Sn", "space_group": "I4/mmm", "property": "relaxed structure and formation energy", "method": {"name": "r²SCAN", "program": "dft", "known_error": "On alloys and other crystals with few anions or none in our tests, it missed measured formation enthalpies by 0.05 eV per atom and volumes by 1.5% on average. Its competing phases and elements may have used any of our builds. Put on one zero, their energies agreed within 0.13 meV per atom in nine of ten, but about one magnetic run in fifty ended in another state."}, "notes": ["A learned potential took the relaxation's first steps, and DFT finished it. No distortion of lower symmetry was looked for, except any that an order of spins or orbitals brings, so the crystal may be unstable against one.", "The values with spin–orbit coupling rest on a further run, with no atom moved. All the others leave it out.", "The hull is built from a list of measured and predicted phases of these elements, in the same method. Most of those were relaxed by a learned potential and then loosely by DFT, which in a few left the potential's cell as it was.", "In our tests the cohesive energies of 22 transition metals missed by 0.4 eV per atom on average, and a compound carries its elements' errors in proportion.", "The states at the Fermi level are averaged over about 0.1 eV.", "A label such as Cu1 counts that element's sites, in the structure's order.", "The formation energy is relative to fcc Cu and grey Sn.", "Our list of phases has no other structure of this formula, so none was compared.", "r²SCAN puts grey tin, the reference for Sn, about 0.1 eV per atom too far below white tin, the metal (against the real difference in Mehl et al., arXiv:2010.07168). So a metal's formation energy can be about 0.1 eV too high for each Sn atom, as our fit to measured intermetallics also finds, with a wide scatter. That changes its energy above the hull only where elemental Sn is a competing phase."], "structure": {"cell": {"a": 7.778, "c": 3.745}, "sites": [["Cu", "8h", 0.3257, 0.3257, 0], ["Cu", "8i", 0.3412, 0, 0], ["Sn", "2a", 0, 0, 0]], "relaxed_in": "r²SCAN", "before_relaxation": {"source": "a calculated one from the Alexandria database", "space_group": "I4/mmm", "cell": {"a": 8.011, "c": 3.675}, "sites": [["Cu", "8h", 0.325, 0.325, 0], ["Cu", "8i", 0.3405, 0, 0], ["Sn", "2a", 0, 0, 0]]}}, "values": {"formation_energy_eV_per_atom": 0.039, "energy_above_hull_meV_per_atom": 39, "cohesive_energy_eV_per_atom": 3.79, "band_gap_eV": 0.0, "states_at_fermi_level_per_eV_per_atom": 0.29, "unenhanced_sommerfeld_coefficient_mJ_per_K2_per_mol_of_atoms": 0.67, "density_g_per_cm3": 9.19, "volume_Å3_per_atom": 12.59, "magnetic_order": "none", "formation_energy_with_spin_orbit_eV_per_atom": 0.04, "band_gap_with_spin_orbit_eV": 0.0, "states_at_fermi_level_with_spin_orbit_per_eV_per_atom": 0.29, "dimensions_of_bonding": 3, "is_polar": false, "nearest_neighbours_Å": {"Cu–Cu": 2.47, "Cu–Sn": 2.65}, "neighbours": {"Cu1": "10 Cu at 2.51 to 2.71 Å and 2 Sn at 2.68 Å [cuboctahedron]", "Cu2": "11 Cu at 2.47 to 2.65 Å and 1 Sn at 2.65 Å [cuboctahedron]", "Sn": "12 Cu (4 at 2.65 and 8 at 2.68 Å) [cuboctahedron]"}, "shortest_distances_of_other_pairs_Å": {"Sn–Sn": 3.74}, "lowest_mixture_of_other_formulas": [{"formula": "Cu", "share_of_atoms": 0.889}, {"formula": "Sn", "share_of_atoms": 0.111}], "energy_above_that_mixture_meV_per_atom": 39}, "notes_on_the_results": {"notes": ["The relaxed crystal is itself among the listed phases, one from Alexandria.", "No lower state came from starting with parallel spins."]}, "run_times": {"relaxation_and_ground_state": ["The learned potential PET-MAD, first guess at the structure, which DFT may not use (9 atoms): 12 s on 4 vCPUs (Intel Xeon).", "r²SCAN single point, 5 runs (9 atoms): from 5 s (81 k-points, spin-polarised) to 17 s (320 k-points, spin-polarised, light settings) on 4 vCPUs (Intel Xeon 6975P-C), summing to 51 s.", "r²SCAN relaxation, 2 runs (9 atoms): 12 s (320 k-points, 6 steps) and 44 s (1,029 k-points, 5 steps) on 4 vCPUs.", "r²SCAN single point with band energies (9 atoms, 375 k-points, bands at 229 k-points): 43 s on 4 vCPUs (Intel Xeon Platinum 8488C).", "r²SCAN single point with density of states (9 atoms, 192 k-points, 1,536-point k-mesh for the density of states): 26 s on 4 vCPUs (Intel Xeon Platinum 8175M).", "r²SCAN+SOC single point with density of states (9 atoms, 192 k-points, 1,536-point k-mesh for the density of states): 23 s on 16 vCPUs (AMD EPYC).", "Together these used 19 vCPU-minutes."]}}